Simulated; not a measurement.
{"step": "TaNF4* → TaNF3* + F*", "face": "ε-TaN(10-11)", "about": "Part of a network of reactions for the thermal atomic layer deposition of TaN on itself. The slab was cut from the crystal at rev-vdW-DF2's lattice (a = 5.210, c = 2.913 Å), and is 9.2 Å thick, with its lowest 58% of atoms held and N outermost. In rev-vdW-DF2 it had the lowest surface energy of 12 endings with the film's own formula, of 4 low-index faces that aren't polar, each in its smallest cell. In rev-vdW-DF2's tests of this slab with Cl, CO and an adatom, a finer k-mesh than the energies' moved an energy of adsorption by up to 0.02 eV (0.7%), a wider cell (where the site was the same) by 0.006 eV (0.3%), and more held layers by 0.03 eV (1.1%), where the percentages are of those energies' mean size. Vibrations are taken on a rigid slab, so by the reduced mass the stretch of a bond to one of its N, other than H's, can be a quarter or more too low. The film is taken to be this form of the crystal, though it may grow in another, or be amorphous.", "method": "Plane-wave PAW DFT in our DFT code. rev-vdW-DF2 made the structures and vibrations, from starts that learned potentials proposed, and r²SCAN+rVV10, optB88-vdW and RPBE are single points on those structures. optB88-vdW is close kin to rev-vdW-DF2, so their agreement shows little, and RPBE has no dispersion, so it binds large fragments too weakly. A star marks what is adsorbed. Each fragment is alone in its cell on a clean face, where a film that grows is crowded and rough. Energies are electronic, with no zero-point energy unless they say so. The slab is Ta48N48, with its lowest 56 atoms held, in a cell of 1.12 nm² by 25 Å, with a dipole correction. Its k-mesh is 2×2 shifted for structures and 3×3 shifted for energies, which are extrapolated from a Gaussian smearing of 0.2 eV. Each energy had a search for lower electronic states. rev-vdW-DF2's also tested for a magnet, and the other methods have spin only where it found one. Wavenumbers are with the slab held still, so by the reduced mass the stretch of a bond to one of its atoms is too low, by up to about half where that atom is much the lighter. Reactants and products are each at their lowest found, and apart, from runs that aren't among those timed here. Atoms count as bonded within 1.22 times the sum of their covalent radii plus 0.1 Å, and hollows of different stacking aren't told apart.", "search": "The learned potential PET-MAD began 18 scans and 40 guesses with the bonds half made, and refined the lowest, which it also tried at 24 other places. Another learned potential climbed from 32 copies of the lowest tops. DFT tried 3 of the lowest paths, and a lower one may exist. Moves between sites and conformers are taken to be faster than the step. One calculator jumped between all these structures, which is the likely cause of any warning on its trajectory's energy.", "known_errors": ["Against 15 barriers of small molecules on Ru, Rh, Ir and NiAl, derived from measurements (three are those of functionals that match molecular beams, one of them RPBE), the mean absolute error was 0.41 eV (46% of the mean size) in rev-vdW-DF2, 0.50 (55%) in r²SCAN+rVV10, 0.35 (39%) in optB88-vdW and 0.16 (18%) in RPBE. On average rev-vdW-DF2 put the 7 from the gas 0.56 eV (77%) too low, the 5 splittings on the surface 0.29 eV (31%) too low and the 3 recombinations 0.28 eV (22%) too high. In rev-vdW-DF2, 29 differences between them of over 0.2 eV (0.87 on average) were 58% off, and 86% had the right sign. So rev-vdW-DF2 missed our pass mark (0.2 eV and 25%, with differences under 50% off and 85% right in sign). RPBE met it. Trends between faces are barely tested. No measured case had a halogen, a precursor or a large ligand, or was on Mo or a silicide.", "In all 26 whole reactions that were checked against tabulated enthalpies (of metal halides, carbonyls and RuO₄), all four methods put the way from the gaseous precursor to the film too far uphill, by a mean 1.6 to 1.9 eV a molecule (47% to 57% of the mean size). Their spread doesn't show this error, and how it's shared among the steps is unknown.", "A random 162 steps were searched again on PET-MAD alone, about three times as hard and from another seed. In rev-vdW-DF2 its top was over 0.1 eV lower (about 14% of a typical barrier) in 24, and that much higher in 11. Only 10 of the lower ones were converged saddles that lead to the products, and those were at most 0.5 eV lower.", "As a test of the program alone, VASP made r²SCAN+rVV10 single points on the same structures for 1099 steps of smaller fragments without spin. Its barriers differed from our DFT code's by a mean 0.004 eV (0.6% of their mean size), and by at most 0.03."], "outcome": "The top is a saddle that was converged on DFT's forces, with a negative curvature along its mode. DFT relaxations from its two sides gave the structures before and after it. Those could stop at 0.05 eV/Å, so either may be a shelf and no true minimum.", "top_above_the_reactants_eV": {"rev-vdW-DF2": 0.25, "r²SCAN+rVV10": 0.26, "optB88-vdW": 0.24, "RPBE": 0.26, "range": "0.02 eV, 8% of their mean size (0.02 eV without RPBE)"}, "reaction_energy_eV": {"rev-vdW-DF2": -1.05, "r²SCAN+rVV10": -1.07, "optB88-vdW": -1.05, "RPBE": -0.93, "range": "0.14 eV, 14% of their mean size (0.02 eV without RPBE)", "signs": "agree"}, "rates": {"about": "By transition-state theory, at kT/h over the highest in free energy of the top and the two sides, with no tunnelling, diffusion or count of equivalent paths. Where two fragments meet, a constant is per site, and is to be multiplied by both coverages. The adsorbate's atoms vibrate harmonically on a rigid slab, with imaginary modes and those under 50 cm⁻¹ raised to that, which understates the entropy of what is loosely bound.", "°C": [200, 300, 400], "forward": {"rev-vdW-DF2_zero_point_change_to_the_top_eV": -0.01, "rev-vdW-DF2_prefactor_over_the_top_at_300_°C_per_s": "5.6e+12", "log10_rate_constant_per_s": {"rev-vdW-DF2": [10.2, 10.6, 11.0], "r²SCAN+rVV10": [10.0, 10.5, 10.9], "optB88-vdW": [10.2, 10.7, 11.0], "RPBE": [10.1, 10.6, 10.9], "range": [0.2, 0.2, 0.1], "range_without_RPBE": [0.2, 0.2, 0.1]}}, "backward": {"rev-vdW-DF2_zero_point_change_to_the_top_eV": 0.01, "rev-vdW-DF2_prefactor_over_the_top_at_300_°C_per_s": "2.8e+12", "log10_rate_constant_per_s": {"rev-vdW-DF2": [-1.5, 0.9, 2.6], "r²SCAN+rVV10": [-1.8, 0.7, 2.4], "optB88-vdW": [-1.5, 1.0, 2.7], "RPBE": [-0.3, 1.9, 3.5], "range": [1.5, 1.2, 1.1], "range_without_RPBE": [0.3, 0.3, 0.3]}}}, "in_rev-vdW-DF2": {"apart": {"TaNF4*": "Ta to 1 N and 2 Ta; F to 1 Ta (×2); N to 2 Ta", "TaNF3*": "Ta to 2 N and 4 Ta; F to 1 Ta (×2); N to 2 Ta", "F*": "F to 1 Ta"}, "along_the_path": {"before": {"eV_against_the_top_on_the_structures_mesh": -0.25, "parting_Ta1–F2_Å": 2.29, "bonded": "Ta to 1 N and 2 Ta; F to 1 Ta (×2); N to 2 Ta"}, "top": {"eV_against_the_top_on_the_structures_mesh": 0.0, "parting_Ta1–F2_Å": 3.02, "bonded": "Ta to 1 N and 2 Ta; F to 1 Ta (×2); N to 2 Ta"}, "after": {"eV_against_the_top_on_the_structures_mesh": -0.25, "parting_Ta1–F2_Å": 3.49, "bonded": "Ta to 1 N and 2 Ta; F to 2 Ta; F to 1 Ta; N to 2 Ta"}}, "at_the_top": {"bonds_to_the_slab_Å": {"Ta1–N(s)": [2.06], "Ta1–Ta(s)": [2.98, 3.27], "F2–Ta(s)": [1.99], "F3–Ta(s)": [2.1], "N6–Ta(s)": [2.08, 2.14]}, "own_bonds_Å": {"Ta1–F3": 2.15, "Ta1–F4": 1.89, "Ta1–F5": 1.89, "Ta1–N6": 1.85}, "bader_charge_e": -1.46, "bader_charges_e": {"Ta1": 2.7, "F2": -0.71, "F3": -0.73, "F4": -0.66, "F5": -0.65, "N6": -1.41}, "work_function_eV": {"clean": 4.28, "with_it": 4.97}, "d_band_centre_of_the_bonded_atoms_when_clean_eV": 0.9, "largest_move_of_a_slab_atom_Å": 0.16, "wavenumbers_cm-1": "97i 44 97 108 126 146 164 191 211 245 321 407 430 450 509 618 638 870", "structure_Å": "Ta1 0.00 0.00 1.66; F2 -2.70 1.15 0.95; F3 -1.49 -1.54 1.49; F4 1.78 0.21 2.25; F5 -0.80 0.21 3.36; N6 -0.26 1.48 0.57; Ta(s) 0.12 0.46 -1.28; Ta(s) -1.20 -2.13 -0.50; N(s) 0.58 -1.18 0.08; Ta(s) -3.45 0.46 -0.76; Ta(s) -1.19 3.03 -0.45"}}, "run_times": ["a search for a fragment's poses with the learned potential PET-MAD (102 atoms): 849 s on 16 vCPUs (AMD EPYC).", "a search for a step's saddles with the learned potential PET-MAD (102 atoms): 770 s on 16 vCPUs (Intel Xeon).", "rev-vdW-DF2 search for a saddle and its ends in our DFT code, with the learned potential PET-MAD choosing the steps, 2 runs (102 atoms): 672 to 1,163 s each on 16 vCPUs (AMD EPYC).", "rev-vdW-DF2 relaxation of a slab in our DFT code (96 atoms): 72 s on 16 vCPUs (AMD EPYC).", "rev-vdW-DF2 single point on a slab in our DFT code, with a search for lower electronic states, 3 runs (96 to 102 atoms): 51 to 1,367 s each on 16 vCPUs (Intel Xeon).", "r²SCAN+rVV10 single point on a slab in our DFT code, with a search for lower electronic states, 2 runs (96 to 102 atoms): 383 to 514 s each on 16 vCPUs (Intel Xeon).", "optB88-vdW single point on a slab in our DFT code, with a search for lower electronic states, 2 runs (96 to 102 atoms): 78 to 183 s each on 16 vCPUs (AMD EPYC).", "RPBE single point on a slab in our DFT code, with a search for lower electronic states, 2 runs (96 to 102 atoms): 153 to 263 s each on 16 vCPUs (Intel Xeon).", "searches for saddles and their ends with a learned potential, and not DFT (102 atoms): 31 s on one shared H100.", "rev-vdW-DF2 force constants of an adsorbate by finite differences in our DFT code (102 atoms): 1,272 s on 16 vCPUs (Intel Xeon)."]}